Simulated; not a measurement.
{"formula": "Mg5Si2O8F2", "space_group": "P2_1/c", "property": "refractive index and optical absorption", "method": {"name": "r²SCAN by independent particles, moved to HSE06's gap, without excitons, local fields, phonons or spin–orbit coupling", "program": "dft", "known_error": "In our tests on 54 crystals with direct gaps over 1.2 eV, it missed the refractive index measured below the gap by 3% on average, while Abbe numbers were about a quarter too high, and absorption near the edge was often only half the measured."}, "notes": ["The onsets share the error of HSE06's gap. In our tests on 19 crystals other than halides to which it gave over 6 eV, HSE06 missed the measured gap, mostly an edge of absorption, by 0.65 eV on average, and was usually too narrow.", "The remaining notes are on the crystal's structure and ground state.", "The gap in r²SCAN is typically 20 to 30% too narrow, by our tests."], "structure": {"cell": {"a": 7.784, "b": 4.726, "c": 10.232, "beta": 109.22}, "sites": [["Mg", "2a", 0, 0, 0], ["Mg", "4e", 0.1983, 0.0077, 0.3282], ["Mg", "4e", 0.4202, 0.0077, 0.1128], ["Si", "4e", 0.2041, 0.5768, 0.1443], ["O", "4e", 0.026, 0.725, 0.1678], ["O", "4e", 0.2066, 0.2353, 0.1453], ["O", "4e", 0.2079, 0.7218, 0.9991], ["O", "4e", 0.3762, 0.731, 0.2604], ["F", "4e", 0.3944, 0.2235, 0.9399]], "relaxed_in": "r²SCAN", "starting_structure": "a measured one from the Crystallography Open Database"}, "values": {"refractive_index_at_long_wavelengths": 1.58, "electronic_permittivity": 2.49, "refractive_index_at_589_nm": 1.59, "refractive_index_at_589_nm_by_polarisation": {"at 26° from c": 1.58, "at 45° from a": 1.58, "along b": 1.6}, "birefringence_at_long_wavelengths": 0.017, "birefringence_at_589_nm": 0.018, "abbe_number": 83, "onset_of_direct_absorption_at_1_per_μm_eV": 7.56, "onset_above_band_gap_eV": 0.53, "onset_of_direct_absorption_at_10_per_μm_eV": 8.18, "direct_absorption_at_589_nm_per_μm": 0, "efficiency_of_an_ideal_solar_cell_0.5_μm_thick_by_direct_absorption_percent": 0.0}, "measured": ["Measured: refractive index 1.582 (chondrodite, at 589 nm, least principal value, synthetic).", "Measured: refractive index 1.612 (at 589 nm, greatest principal value).", "Measured: refractive index 1.634 (chondrodite, at 589 nm, greatest principal value).", "Measured: refractive index 1.612 (chondrodite, at 589 nm, greatest principal value, synthetic).", "Measured: refractive index 1.604 (chondrodite, at 589 nm, least principal value).", "Measured: size of the birefringence 0.03 (chondrodite)."], "ground_state": {"method": "r²SCAN", "program": "dft", "energy_above_hull_meV_per_atom": 0, "magnetic_order": "none"}, "notes_on_the_results": {"notes": ["Every transition is moved up by 1.05 eV, which makes the least direct gap 7.02 eV, as in HSE06. That is also its band gap.", "The transition across r²SCAN's least direct gap, at Γ, is forbidden or nearly so: its Kane energy 2|p|²/m is under 0.01 eV. The first transition at that point whose mean Kane energy is 1 eV or more lies 0.47 eV higher.", "Direct absorption that is under 1 per μm, but can still matter in a thick piece, begins at the least direct gap of 7.02 eV.", "Some polarisation reaches 1 per μm at 7.50 eV, and at 7.71 eV all of them do, a spread of 0.20 eV. The first polarisation lies nearly perpendicular to the ab plane and the last along b, 90° apart.", "Up to 14 eV, the mean ε₂, smoothed, has a peak of 3.0 at 13.4 eV."]}, "run_times": {"this_property": ["HSE06 single point (34 atoms, 18 k-points): 20 s on 16 vCPUs (Intel Xeon).", "r²SCAN single point with independent-particle optics, 2 runs (34 atoms, 50 k-points): 14 s (1 k-point for the optics, 61 empty bands) and 5.2 min (90 empty bands) on 16 vCPUs (AMD EPYC).", "Together these used 93 vCPU-minutes."]}}